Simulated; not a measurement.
{"formula": "SrCoF5", "space_group": "C2/c", "property": "band gap and magnetic moments under pressure", "method": {"name": "r²SCAN+U (U = 2.3 eV on Co), from cells of slightly less and more volume with the shape and atoms relaxed, at 0 K", "program": "dft", "known_error": "In our tests of r²SCAN on nine mostly stiff crystals without moments, the gap's dE/d ln V was on average 1.0 eV from the measured one and its dE/dP 7 meV per GPa, though a soft crystal's error per GPa can be many times that, and those tests say nothing of a magnet's slopes."}, "notes": ["The remaining notes are on the crystal's structure and ground state.", "In our tests on five chlorides and bromides, the gap in r²SCAN with a U was up to 1.5 eV too narrow. We have tested no fluoride, whose gap may be several eV too narrow.", "r²SCAN+U can choose the wrong magnetic order, or give one to a crystal that really has none."], "caution": "Some of these results are doubtful; see the notes after them.", "values": {"gap_slope_with_pressure_meV_per_GPa": -2.0, "gap_slope_with_log_volume_eV": 0.12, "least_direct_gap_slope_with_log_volume_eV": 0.16, "log_moment_slope_with_log_volume": 0.02, "hydrostatic_bulk_modulus_GPa": 62.8}, "structure": {"cell": {"a": 9.311, "b": 6.69, "c": 7.828, "beta": 114.82}, "sites": [["Sr", "4e", 0, 0.4514, 0.25], ["Co", "4a", 0, 0, 0], ["F", "4e", 0, 0.0664, 0.25], ["F", "8f", 0.0124, 0.2887, 0.9728], ["F", "8f", 0.2151, 0.0189, 0.6098]], "relaxed_in": "r²SCAN+U (U = 2.3 eV on Co)", "starting_structure": "a calculated one from the Alexandria database"}, "ground_state": {"method": "r²SCAN+U", "program": "dft", "energy_above_hull_meV_per_atom": 0, "band_gap_eV": 2.69, "magnetic_order": "antiferromagnetic"}, "notes_on_the_results": {"notes": ["With 2% less and more volume (steps of 0.02 in ln V), and the shape and atoms relaxed, in the same magnetic order, the pressure changes by +1.20 and −1.31 GPa, which is a bulk modulus of 62.8 GPa. Each 1% of volume changes a by 0.27%, b by 0.39% and c by 0.30%, and the angles too.", "The r²SCAN+U gap changes by +1 meV when squeezed and by +6 meV when stretched, so dE/d ln V is 0.12 eV and dE/dP is −2.0 meV per GPa. The two sides differ, so that slope is rough.", "The least direct gap changes by 0 meV when squeezed and by +7 meV when stretched, so its dE/d ln V is 0.16 eV and its dE/dP is −2.5 meV per GPa. The two sides differ, so that slope is rough.", "The integral of the spin density's size, which is 0.57 μB per atom, changes by −0.05% when squeezed and by +0.05% when stretched, so d ln m/d ln V is 0.02.", "A slope of under 1 eV in the volume is within the method's error, so even its sign is unsure.", "The remaining notes are on the crystal's structure and ground state.", "Learned potentials relaxed some other structures of this formula and put them higher, and DFT didn't calculate them, so one may still be lower."]}, "run_times": {"this_property": ["r²SCAN+U relaxation in a fixed cell, 9 runs (14 atoms, 192 k-points, spin-polarised): from 40 s (2 steps) to 98 s (5 steps) on 16 vCPUs (AMD EPYC), summing to 11 min.", "r²SCAN+U single point with band energies, 3 runs (14 atoms, 192 k-points, spin-polarised): from 31 s (bands at 94 k-points) to 39 s (bands at 93 k-points) on 16 vCPUs (AMD EPYC), summing to 1.8 min.", "Together these used 3.3 vCPU-hours."]}}